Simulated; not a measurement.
{"formula": "Ba2La2CoTe2O12", "space_group": "R-3", "property": "Bader charges", "method": {"name": "r²SCAN+U (U = 2.3 eV on Co), with Bader's analysis of the density", "program": "our DFT code", "known_error": "In our tests on over 100 crystals, our DFT code's and VASP's mean charges of an element differed by 0.01 e in the median, and by about 0.3 e at most, in perchlorates, where our DFT code's match a calculation with all the electrons."}, "notes": ["A Bader charge is not an oxidation state: in a salt it's usually smaller, and in an alloy it also counts how the atoms share the space.", "Our own script averages the atoms' charges, and gives any maximum of the density on a bond between two like atoms of a non-metal or metalloid to those atoms.", "The values leave out spin–orbit coupling.", "The remaining notes are on the crystal's structure and ground state.", "In our tests on oxides, the gap in r²SCAN with a U missed measured ones by 0.5 eV on average, and was about as often too wide as too narrow.", "r²SCAN+U can choose the wrong magnetic order, or give one to a crystal that really has none."], "values": {"mean_charges_e": {"Ba": 1.63, "La": 2.2, "Co": 1.44, "Te": 3.39, "O": -1.32}, "mean_basin_volumes_Å3": {"Ba": 22.5, "La": 17.5, "Co": 9.2, "Te": 8.5, "O": 13.0}}, "structure": {"cell": {"a": 5.721, "c": 27.725}, "sites": [["Ba", "6c", 0, 0, 0.1367], ["La", "6c", 0, 0, 0.2894], ["Co", "3a", 0, 0, 0], ["Te", "6c", 0, 0, 0.4147], ["O", "18f", -0.0042, 0.4576, 0.8846], ["O", "18f", 0.0289, 0.5768, 0.2958]], "relaxed_in": "r²SCAN+U (U = 2.3 eV on Co)", "starting_structure": "a calculated one from the Open Quantum Materials Database"}, "ground_state": {"method": "r²SCAN+U", "program": "our DFT code", "energy_above_hull_meV_per_atom": 0, "magnetic_order": "antiferromagnetic"}, "run_times": {"this_property": ["Our DFT code, r²SCAN+U single point with Bader charges (38 atoms, 100 k-points, spin-polarised): 1.8 min on 16 vCPUs (AMD EPYC)."]}}